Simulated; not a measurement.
{"molecule": "W(PF3)", "what": "The cross section and rate for the ionisation of (trifluorophosphine)tungsten by electrons, with its polarisability, in the gas", "formula": "F3PW", "ligands": {"PF3": "trifluorophosphine"}, "about": "Each species is calculated as one molecule in vacuum, in its lowest form found. Molecules are chosen to fill series, and some have never been made.", "series": ["The ions of M(PF3), in the gas", "The ions of WL (L neutral), in the gas", "The ions of W(PF3)ₙ, in the gas"], "method": {"structure": "The lowest form found of the neutral, a quintet, from starts that the learned potential OrbMol-v2 proposed. It was relaxed in ωB97X-D3(BJ), in PySCF.", "cross_section": "The binary-encounter-Bethe (BEB) model of Kim and Rudd (Phys. Rev. A 50, 3954), a formula with no fitted constant, on the binding and kinetic energies of Hartree–Fock orbitals from PySCF 2.15.1. Those are in def2-TZVP. The level with the largest share (91%) of the orbital that ωB97X-D3(BJ)'s ion lacks is moved to ωB97M-V's vertical ionisation energy, as is any that lies above that, and the others keep Hartree–Fock's energies, which are often too deep. The rates depend strongly on those levels, so they're rougher than the peak. It's the total over all the ions that a collision gives, but leaves out excitation followed by autoionisation. Orbitals of like energies are listed together. Atoms beyond Ne have that basis uncontracted, and SBKJC core potentials, after Huo and Kim (Chem. Phys. Lett. 319, 576). Ionisation from those cores is left out.", "on_G₀W₀'s_levels": "The same sum, on ωB97X-D3(BJ)'s orbitals in that basis, with their binding energies from PySCF's G₀W₀ (density-fitted, by analytic continuation), and with no level moved. Each estimates a band of the photoelectron spectrum, without spin–orbit coupling, though beyond about 20 eV a real band often breaks up into satellites. Levels that DFT puts deeper than 40 eV only keep DFT's energies, and are marked so. A level's make-up is Löwdin's, in the free atoms' orbitals. Each spin has levels of its own, which only roughly stand for the ion's multiplets.", "dipole_and_polarisability": "ωB97M-V without its VV10 term, in PySCF, with all electrons in x2c-TZVPPall and diffuse functions. The polarisability is the electronic part alone, from the dipole in small static fields."}, "checks_against_measurements": ["On 1 measured peak cross section of a transition metal's compound, BEB on Hartree–Fock's levels is off by 0.30 Å² (2.0%), but that is too few to judge. BEB on G₀W₀'s levels is off by 9.7%.", "The rates, and the cross sections away from the peak, aren't checked.", "On 23 measured first photoelectron bands of transition metals' compounds (mostly closed shells), G₀W₀ is off by a mean of 0.25 eV (2.6%) and at most 0.7 eV, which passes the limit of 5% that was set beforehand. Their deeper levels aren't checked.", "On 16 measured polarisabilities (of hydrides, halides, three metallocenes and OsO4), ωB97M-V is off by a mean of 0.31 Å³ (3.6%), which passes the limit of 6% that was set beforehand, as do its trends. It had no case like this one, so this counts as unchecked."], "doubts": ["Some of these results are doubtful; see the notes after them."], "vertical_ionisation_energy_eV": {"ωB97M-V": 7.17, "PBE0-D3(BJ)": 7.34, "r²SCAN-D4": 7.37, "B2GP-PLYP-D3(BJ)": 7.34, "CCSD(T)": 7.33}, "Hartree–Fock_orbitals_[binding_eV,kinetic_eV,electrons]": [[6.8, 32.7, 1, "moved to the ionisation energy"], [8.4, 20.6, 1], [9.6, 41.7, 3], [10.2, 41.9, 1], [14.2, 46.4, 2], [17.3, 89.9, 3], [17.8, 88.1, 3], [18.9, 81.5, 3], [19.1, 81.7, 1], [20.2, 67.3, 2], [20.4, 74.5, 1], [20.8, 74.5, 3], [24.3, 61.7, 2], [43.6, 104.8, 4], [45.1, 93.1, 2], [48.8, 51.0, 2], [50.1, 49.5, 1], [54.9, 48.5, 3], [90.2, 36.8, 1], [94.0, 35.8, 1], [715.9, 1013.4, 6]], "BEB_cross_section_Å²": {"8 eV": 0.119, "10 eV": 0.676, "12 eV": 1.65, "15 eV": 2.94, "20 eV": 4.79, "30 eV": 7.83, "50 eV": 10.4, "70 eV": 11.1, "100 eV": 11.1, "200 eV": 9.31, "500 eV": 5.77, "1000 eV": 3.59}, "its_peak": {"eV": 82, "Å²": 11.2}, "BEB_rate_coefficient_for_Maxwellian_electrons_m³_per_s": {"kT = 2 eV": {"value": 8.4e-16, "with_the_methods'_highest_and_lowest_ionisation_energies": [7.9e-16, 8.4e-16]}, "kT = 3 eV": {"value": 4.5e-15, "with_the_methods'_highest_and_lowest_ionisation_energies": [4.4e-15, 4.5e-15]}, "kT = 5 eV": {"value": 2.1e-14, "with_the_methods'_highest_and_lowest_ionisation_energies": [2.1e-14, 2.1e-14]}, "kT = 10 eV": {"value": 8.7e-14, "with_the_methods'_highest_and_lowest_ionisation_energies": [8.6e-14, 8.7e-14]}}, "on_G₀W₀'s_levels": {"G₀W₀_levels_[binding_eV,kinetic_eV,electrons,make-up]": [[6.6, 38.2, 1, "70% W 5d"], [7.6, 32.7, 1, "71% W 5d, 27% W 6s"], [7.7, 41.5, 1, "100% W 5d"], [7.9, 40.7, 1, "86% W 5d"], [8.4, 29.1, 1, "59% W 5d, 40% W 6s"], [8.6, 41.8, 1, "87% W 5d"], [12.7, 53.5, 1, "40% F 2p"], [13.1, 54.4, 1, "41% F 2p"], [14.9, 92.7, 2, "100% F 2p"], [15.4, 89.0, 3, "97% F 2p"], [15.6, 88.3, 1, "97% F 2p"], [16.5, 81.7, 4, "98% F 2p"], [17.8, 62.0, 2, "73% F 2p"], [18.5, 75.3, 4, "83% F 2p"], [21.7, 62.0, 2, "57% F 2p, 24% P 3s"], [37.3, 105.5, 4, "88% F 2s"], [38.8, 90.6, 2, "76% F 2s"], [45.5, 50.5, 2, "100% W 5p", "DFT's"], [46.5, 49.4, 1, "98% W 5p", "DFT's"], [48.2, 49.2, 3, "99% W 5p", "DFT's"], [81.8, 37.2, 1, "99% W 5s", "DFT's"], [83.5, 36.8, 1, "99% W 5s", "DFT's"], [674.2, 1012.8, 6, "100% F 1s", "DFT's"]], "BEB_cross_section_Å²": {"8 eV": 0.312, "10 eV": 1.58, "12 eV": 2.81, "15 eV": 4.38, "20 eV": 6.87, "30 eV": 10.4, "50 eV": 13.1, "70 eV": 13.8, "100 eV": 13.6, "200 eV": 11.2, "500 eV": 6.83, "1000 eV": 4.21}, "its_peak": {"eV": 76, "Å²": 13.9}, "BEB_rate_coefficient_for_Maxwellian_electrons_m³_per_s": {"kT = 2 eV": 1.6e-15, "kT = 3 eV": 7.6e-15, "kT = 5 eV": 3.2e-14, "kT = 10 eV": 1.2e-13}, "agreement": "Its first level, at 6.59 eV, is 3% below ωB97M-V's vertical ionisation energy without its spin–orbit shift. Its peak is 24% above that on Hartree–Fock's levels, and its rate at kT = 3 eV is 68% above theirs."}, "in_ωB97M-V": {"dipole_moment_D": 4.31, "mean_polarisability_Å³": 13.6}, "atoms_in_ωB97X-D3(BJ)_Å": "W 0.000 0.000 0.000; F -2.922 1.672 0.502; P -2.189 0.413 -0.127; F -3.184 -0.638 0.498; F -2.827 0.590 -1.556", "notes_on_the_results": {"doubts": ["The spin–orbit shift, which is only rough for a transition metal's ions, is 0.34 eV for the vertical ionisation energy.", "The methods disagree on the spin of W(PF3): the septet is lower in ωB97M-V, by up to 0.08 eV. The relaxed W(PF3) is taken as the quintet in every method.", "The triplet of W(PF3) lies too close to its quintet to be sure of its spin."]}, "run_times": ["ωB97X-D3(BJ) relaxations of a neutral species, with its vibrations, and its single points in four functionals and with spin–orbit coupling, and its ions at that structure, its Hartree–Fock orbitals and its dipole in small fields, in PySCF (5 atoms): 2,051 s on 8 vCPUs (AMD EPYC).", "ωB97X-D3(BJ) single points of a neutral and its cation, with the neutral's Hartree–Fock orbitals and G0W0 levels, in PySCF (5 atoms): 41 s on 4 vCPUs (AMD EPYC)."]}